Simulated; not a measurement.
{"formula": "MnIr", "space_group": "P4/mmm", "property": "vacancy", "of": {"defect": "Ir vacancy", "charge": 0}, "method": {"name": "r²SCAN supercell, relaxed in a fixed cell", "program": "dft", "known_error": "In 25 pure metals the vacancy's energy was 0.3 eV from the measured one on average and up to 1.1 eV off; no alloy or metallic compound was checked, and of magnetic compounds only two oxides, whose O vacancies were 0.3 and 0.9 eV too high."}, "notes": ["It is in an antiferromagnetic supercell of 64 atoms that repeats every 10.6 Å.", "In the compound the chemical potential of Ir is at most its element's, and wherever it is lower, the vacancy costs less by as much.", "The values leave out spin–orbit coupling.", "The remaining notes are on the crystal's structure and ground state.", "r²SCAN can give a metal moments that are too large, or that the real one lacks, and can choose the wrong order.", "r²SCAN's large moments on Mn made several metals' volumes over 5% too large in our tests."], "values": {"formation_energy_with_its_atom_put_in_its_element_eV": 2.55, "the_same_with_no_atom_moved_eV": 2.64, "element_as": "fcc Ir (space group Fm-3m)", "change_of_net_moment_muB": 0.0}, "structure": {"cell": {"a": 2.739, "c": 3.613}, "sites": [["Mn", "1a", 0, 0, 0], ["Ir", "1d", 0.5, 0.5, 0.5]], "relaxed_in": "r²SCAN", "starting_structure": "a measured one from the Crystallography Open Database"}, "ground_state": {"method": "r²SCAN", "program": "dft", "energy_above_hull_meV_per_atom": 0, "magnetic_order": "antiferromagnetic"}, "notes_on_the_results": {"notes": ["Relaxing moves the nearest atoms: 8 Mn by 0.04 Å inwards on average; 4 Ir by 0.03 Å outwards on average.", "A learned potential (PET-OMat) gave DFT its first guess, and found no other low minimum by pushing the atoms around this vacancy."]}, "run_times": {"this_property": ["The learned potential PET-OMat, relaxations of a supercell with a vacancy (63 atoms, 1 defect position): 29 s on 16 vCPUs (AMD EPYC).", "r²SCAN relaxation in a fixed cell, 2 runs (16 k-points, spin-polarised, 3 steps): 9.3 min (63 atoms) and 10 min (64 atoms) on 16 vCPUs (Intel Xeon).", "r²SCAN single point, 2 runs (4 atoms, spin-polarised): 4 s (256 k-points) and 24 s (3,072 k-points) on 4 vCPUs (Intel Xeon).", "r²SCAN single point (63 atoms, 16 k-points, spin-polarised): 3.0 min on 16 vCPUs (Intel Xeon).", "r²SCAN single point (63 atoms, 192 k-points, spin-polarised): 32 min on 32 vCPUs (Intel Xeon).", "Together these used 23 vCPU-hours.", "Its runs, timed or not, include those on the perfect crystal, but not any shared ones behind its element's energy."]}}